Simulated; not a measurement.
{"formula": "La3Ir2Pd2Si4", "space_group": "Immm", "property": "Bader charges", "method": {"name": "r²SCAN, with Bader's analysis of the density", "program": "our DFT code", "known_error": "In our tests on over 100 crystals, our DFT code's and VASP's mean charges of an element differed by 0.01 e in the median, and by about 0.3 e at most, in perchlorates, where our DFT code's match a calculation with all the electrons."}, "notes": ["Sites are numbered by element in the order of the structure's list, and are given only where an element's atoms differ by 0.05 e or more.", "A Bader charge is not an oxidation state: in a salt it's usually smaller, and in an alloy it also counts how the atoms share the space.", "Our own script averages the atoms' charges, and gives any maximum of the density on a bond between two like atoms of a non-metal or metalloid to those atoms.", "Electrons between the atoms, as in an electride, count as an atom's unless the density has a maximum there.", "The values leave out spin–orbit coupling."], "values": {"mean_charges_e": {"La": 1.58, "Ir": -1.43, "Pd": -1.07, "Si": 0.06}, "charges_of_unlike_sites_e": {"La1": 1.54, "La2": 1.61, "Si1": -0.63, "Si2": 0.76}, "mean_basin_volumes_Å3": {"La": 20.9, "Ir": 21.9, "Pd": 23.1, "Si": 16.7}}, "structure": {"cell": {"a": 4.161, "b": 4.208, "c": 25.073}, "sites": [["La", "2a", 0, 0, 0], ["La", "4j", 0.5, 0, 0.3534], ["Ir", "4i", 0, 0, 0.2495], ["Pd", "4j", 0.5, 0, 0.1005], ["Si", "4i", 0, 0, 0.4523], ["Si", "4j", 0.5, 0, 0.2003]], "relaxed_in": "r²SCAN", "starting_structure": "a calculated one from the Open Quantum Materials Database"}, "ground_state": {"method": "r²SCAN", "program": "our DFT code", "energy_above_hull_meV_per_atom": 0, "magnetic_order": "none"}, "run_times": {"this_property": ["Our DFT code, r²SCAN single point with Bader charges (11 atoms, 400 k-points): 55 s on 4 vCPUs (AMD EPYC)."]}}